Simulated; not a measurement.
{"formula": "ZnTeO3", "space_group": "Pnma", "property": "spin–orbit splittings at the band edges", "method": {"name": "r²SCAN with spin–orbit coupling", "program": "dft", "known_error": "In our tests on 11 semiconductors with no atom heavier than tellurium, r²SCAN's split-off energies were typically 5% under the measured ones (in Carrier and Wei, arXiv:cond-mat/0403409), while its gaps are usually too narrow, and its spin splittings have had only one test against measurement (Sakano et al., arXiv:1205.3005)."}, "notes": ["The bands, and so the gap, were made self-consistent with spin–orbit coupling, with no atom moved.", "The crystal has an inversion, which with time reversal keeps every level twofold, so no band's spins are split.", "Coordinates of k are in the reciprocal axes of the conventional cell.", "The remaining notes are on the crystal's structure and ground state.", "The gap in r²SCAN is typically 20 to 30% too narrow, by our tests."], "structure": {"cell": {"a": 5.96, "b": 8.006, "c": 5.821}, "sites": [["Zn", "4a", 0, 0, 0], ["Te", "4c", 0.1195, 0.25, 0.4498], ["O", "4c", 0.4127, 0.25, 0.5773], ["O", "8d", 0.2068, 0.067, 0.2644]], "relaxed_in": "r²SCAN", "starting_structure": "a calculated one from the Alexandria database"}, "values": {"r²SCAN_gap_without_the_coupling_eV": 3.43, "r²SCAN_gap_with_the_coupling_eV": 3.4, "valence_top_at": "Γ", "conduction_bottom_at": "near k = (0, 0.5, 0.46)", "valence_spin_splitting_meV": 0, "valence_spin_splitting_coefficient_α_eV_Å": 0, "conduction_spin_splitting_meV": 0, "conduction_spin_splitting_coefficient_α_eV_Å": 0}, "ground_state": {"method": "r²SCAN", "program": "dft", "energy_above_hull_meV_per_atom": 78, "magnetic_order": "none"}, "notes_on_the_results": {"notes": ["Without the coupling, neither edge is a threefold level that lies clear of the other bands, so no split-off energy is given.", "The remaining notes are on the crystal's structure and ground state.", "Another structure of this formula, a measured one (COD 1528556) in space group Pbca, lies 78 meV per atom below the crystal."]}, "run_times": {"this_property": ["r²SCAN+SOC single point with band energies (20 atoms, 36 k-points, with a search for the band edges over many further k-points): 34 s on 16 vCPUs (Intel Xeon)."]}}